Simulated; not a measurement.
{"formula": "Ti3ZnC", "space_group": "Cmcm", "property": "electric field gradients and quadrupole couplings", "method": {"name": "r²SCAN", "program": "dft", "known_error": "In our tests on 74 crystals, 83 quadrupole couplings of various elements lay typically 10% from the measured ones, and within 25% four times in five, though small ones can be far off."}, "notes": ["The gradients are for atoms at rest. Vzz is the tensor's principal value of largest size. A coupling is the size of eQVzz/h, for the isotope's tabulated quadrupole moment Q (Stone, IAEA, INDC(NDS)-0833, 2021). A site's number counts its element's sites in the structure's order."], "caution": "Some of these results are doubtful; see the notes after them.", "values": {"sites": {"Ti1": {"Vzz_1e21_V_per_m2": -6.96, "asymmetry": 0.95, "isotope": "49Ti", "quadrupole_coupling_size_MHz": 41.5, "highest_NQR_line_MHz": 8.03}, "Ti2": {"Vzz_1e21_V_per_m2": 4.72, "asymmetry": 0.26, "isotope": "49Ti", "quadrupole_coupling_size_MHz": 28.2, "highest_NQR_line_MHz": 5.99}, "Zn": {"Vzz_1e21_V_per_m2": 6.42, "asymmetry": 0.66, "Vzz_axis": "along a", "isotope": "67Zn", "quadrupole_coupling_size_MHz": 18.9, "highest_NQR_line_MHz": 5.3}, "C": {"Vzz_1e21_V_per_m2": 0.31, "asymmetry": 0.61}}}, "structure": {"cell": {"a": 3.106, "b": 10.739, "c": 8.409}, "sites": [["Ti", "4c", 0, 0.0395, 0.25], ["Ti", "8f", 0, 0.3727, 0.042], ["Zn", "4c", 0, 0.7474, 0.25], ["C", "4a", 0, 0, 0]], "relaxed_in": "r²SCAN", "starting_structure": "a guess, made by putting other elements into another crystal's structure, and relaxing or resizing it with learned potentials"}, "ground_state": {"method": "r²SCAN", "program": "dft", "energy_above_hull_meV_per_atom": 0, "magnetic_order": "none"}, "notes_on_the_results": {"notes": ["At Ti1, Ti2 and C, a coarser mesh of k-points may change the gradient by up to a quarter, or by 0.04 × 10²¹ V/m² where it is small.", "Where the asymmetry is near 1, Vzz's sign and axis say little.", "The remaining notes are on the crystal's structure and ground state.", "Learned potentials relaxed some other structures of this formula and put them higher, and DFT didn't calculate them, so one may still be lower."]}, "run_times": {"this_property": ["r²SCAN single point with electric field gradients, 2 runs (10 atoms): 9 s (1,280 k-points) and 33 s (3,024 k-points) on 16 vCPUs."]}}